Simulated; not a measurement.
{"formula": "TaV4W", "space_group": "F-43m", "property": "surface energy and work function", "of": {"face": "(1 0 0)", "terminations": ["half a plane of V, with Ta at 0.88 Å beneath it as cut", "half a plane of V, with W at 0.88 Å beneath it as cut"]}, "method": {"name": "r²SCAN on a slab", "program": "dft", "known_error": "In our r²SCAN tests, work functions were 0.2 eV too low on average and up to 0.7 (37 faces of 16 crystals), and five elements' mean surface energies within 21% of measurement; compounds' are untested."}, "notes": ["The surface stress is rough: in our test on one face of a metal, it went from 0.8 to 1.9 N/m with the mesh and the thickness.", "The cut leaves half of one plane on each side, and a face that ends in a whole plane can have very different values.", "The slab's two sides differ, so its energy and stress are their means, and any pair of numbers is in the order of the terminations.", "The slab is bare and stoichiometric. A learned potential (PET-OMat) chose its cut and starting positions, from which r²SCAN relaxed it, with its middle held. A reconstruction may have been missed, and no other thickness was tried.", "The values leave out spin–orbit coupling."], "caution": "Some of these results are doubtful; see the notes after them.", "values": {"mean_surface_energy_J_per_m2": 3.44, "work_function_eV": [3.46, 3.68], "mean_tensile_surface_stress_averaged_over_directions_N_per_m": 4.4, "outer_atoms_move_out_from_slab_middle_A": [{"V": -0.07}, {"V": -0.26}]}, "structure": {"cell": {"a": 7.029}, "sites": [["Ta", "4a", 0, 0, 0], ["V", "16e", 0.625, 0.625, 0.625], ["W", "4c", 0.25, 0.25, 0.25]], "relaxed_in": "r²SCAN", "starting_structure": "a calculated one from the Open Quantum Materials Database", "slab": {"atoms": 48, "thickness_A": 14.1, "surface_cell": {"a": 4.97, "b": 9.94, "gamma": 90.0}}}, "ground_state": {"method": "r²SCAN", "program": "dft", "energy_above_hull_meV_per_atom": 0, "magnetic_order": "none"}, "notes_on_the_results": {"notes": ["Relaxing moves V atoms by up to 1.3 Å, so the values are of a face that has rearranged, and may no longer end as it was cut.", "The cut breaks 20.2 Ta–V (2.91 Å), 20.2 V–V (2.48 to 2.49 Å), 20.2 V–W (2.91 Å) and 8.1 Ta–W (3.04 Å) bonds per nm², for the two new faces together.", "Another cut of this face gives 3.35 J/m², as the mean of its two sides.", "Another cut of this face gives 3.34 J/m²."]}, "run_times": {"this_property": ["The learned potential PET-OMat, first guess at the structure, which DFT may not use (6 atoms): 9 s on 4 vCPUs (Intel Xeon).", "The learned potential PET-OMat, screening and relaxations of candidate slabs, 3 runs (at most 112 atoms): from 39 s (1 face) to 1.7 min (7 faces) on 16 vCPUs, summing to 3.3 min.", "r²SCAN relaxation in a fixed cell, 7 runs (cell with vacuum): from 20 s (24 atoms, 64 k-points, 5 steps) to 3.2 min (30 atoms, 64 k-points, 8 steps) on 16 vCPUs, summing to 10 min.", "r²SCAN single point, 9 runs: from 24 s (24 atoms, 121 k-points, cell with vacuum) to 90 s (48 atoms, 66 k-points, cell with vacuum) on 16 vCPUs, summing to 7.7 min.", "r²SCAN single point, 3 runs (6 atoms): from 51 s (1,936 k-points) to 3.3 min (3,751 k-points) on 4 vCPUs, summing to 5.0 min.", "Together these used 6.1 vCPU-hours.", "These runs were for 7 cuts of its faces together."]}}